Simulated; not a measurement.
{"formula": "KEuGeS4", "space_group": "P2_1", "property": "relaxed structure and ground state", "method": {"name": "PBE+D3", "program": "dft", "in_general": "The crystal is relaxed with density functional theory in a plane-wave PAW code, using PBE+D3, with spin. That is PBE, a GGA functional, with the D3(BJ) correction for dispersion forces. DFT starts from a learned potential's guess (PET-MAD or PET-OMat) where that lies near the starting structure, and from the starting structure too where the guess goes far. A few collinear magnetic orders are tried wherever a moment survives, and the relaxation keeps the starting symmetry unless such an order lowers it. All this is at 0 K, for perfectly ordered crystals, without zero-point energy, spin–orbit coupling or a Hubbard U.", "caveats": ["The ground state's runs didn't search the filling of the open d or f shell, so a state of lower energy, perhaps with a gap, may have been missed."]}, "caution": "Some of these results are doubtful; see the notes after them.", "structure": {"cell": {"a": 6.618, "b": 6.485, "c": 8.631, "beta": 108.24}, "sites": [["K", "2a", 0.2299, 0, 0.436], ["Eu", "2a", 0.2665, 0.9743, 0.9431], ["Ge", "2a", 0.2796, 0.512, 0.184], ["S", "2a", 0.0763, 0.5594, 0.9273], ["S", "2a", 0.0853, 0.5163, 0.3483], ["S", "2a", 0.4704, 0.2573, 0.7694], ["S", "2a", 0.4895, 0.2356, 0.2175]], "relaxed_in": "PBE+D3", "starting_structure": "a measured one from the Crystallography Open Database", "before_relaxation": {"space_group": "P2_1", "cell": {"a": 6.51, "b": 6.649, "c": 8.603, "beta": 107.8}, "sites": [["K", "2a", 0.2329, 0, 0.4361], ["Eu", "2a", 0.2698, 0.9822, 0.9475], ["Ge", "2a", 0.2792, 0.5165, 0.1792], ["S", "2a", 0.0729, 0.5746, 0.927], ["S", "2a", 0.0792, 0.5187, 0.3411], ["S", "2a", 0.4741, 0.2554, 0.7753], ["S", "2a", 0.4843, 0.2459, 0.2084]]}}, "values": {"volume_Å3_per_atom": 25.13, "density_g_per_cm3": 3.7, "formation_energy_eV_per_atom": -1.186, "band_gap_eV": 0.0, "magnetic_order": "ferromagnetic", "net_spin_moment_μB_per_formula_unit": 6.05, "largest_atomic_spin_moment_μB": 6.37}, "measured": ["Measured at 167 K: a = 6.510 Å, b = 6.649 Å, c = 8.603 Å and β = 107.80° (Evenson and Dorhout, Inorganic Chemistry, 2001; COD 4319635). The relaxed volume is 0.8% smaller. In the measured cell, the relaxed fractional coordinates put every atom within 0.09 Å of its measured place."], "notes_on_the_results": {"notes": ["Relaxed KEuGeS₄: space group P2_1, 14 atoms in the primitive cell, 25.13 Å³ per atom, 3.70 g/cm³", "Neighbours: K has 8 S at 3.18 to 3.50 Å. Eu has 7 S at 2.86 to 2.96 Å. Ge has 4 S at 2.19 to 2.24 Å [GeS₄ tetrahedron, angles 99 to 115°]. S1 has 1 Ge at 2.22 Å, 2 Eu at 2.88 and 2.96 Å and 1 K at 3.18 Å. S2 has 1 Ge at 2.19 Å, 1 Eu at 2.86 Å and 3 K (1 at 3.20, 1 at 3.30 and 1 at 3.50 Å). S3 and S4 have 1 Ge at 2.23 to 2.24 Å, 2 Eu at 2.89 to 2.95 Å and 2 K at 3.28 to 3.44 Å. The shortest Eu–Ge distance is 3.44 Å and K–Ge 3.83 Å.", "Formation energy: −1.186 eV per atom, from bcc K (space group Im-3m), bcc Eu (space group Im-3m, antiferromagnetic in PBE+D3), Ge (space group Fd-3m) and orthorhombic S₈ (space group Fddd).", "A moment of about 6 μB marks Eu as trivalent, or nearly so. The real trivalent ion has no moment in its ground state, since its orbital moment, which is left out here, cancels its spin. PBE+D3 also puts its one empty majority-spin 4f level at or just above the Fermi level, which closes any real gap or makes it far too narrow.", "Magnetism: undecided, since the lowest states are too close to rank with confidence. One has opposed spins and no net moment, and the results here are for another, which is ferromagnetic, with a net moment of 6.05 μB per formula unit (μ₀M = 0.401 T). The moments within atomic spheres, whose radii are about 0.4 of each atom's shortest bond and so grow with it, are Eu 6.37, S1 −0.06, S2 −0.04, S3 −0.09, S4 −0.09 μB.", "This is the lowest state found from 11 collinear starts. On the structure relaxed from parallel spins, rougher runs with fewer k-points give the states these energies in meV per Eu, by the share of Eu–Eu pairs that are opposed: parallel, 0; none at 4.37 Å, none at 5.11 Å and all at 8.04 Å, +2.7; 1/4 at 4.37 Å, 1/4 at 5.11 Å and 1/4 at 8.04 Å, +6.9; none at 4.37 Å, all at 5.11 Å and none at 8.04 Å, +9.6; all at 4.37 Å, none at 5.11 Å and all at 8.04 Å, +17.2. With the full k-points, and relaxed only where that promised a gain, the best other state lies 2.7 meV per Eu higher. The list leaves out further states, from +11.4 up.", "Band gap (PBE+D3): none, as the valence and conduction bands overlap, by at least 0.19 eV. The density of states at the Fermi level, averaged over about 0.1 eV, is 0.90 per eV per atom. Its spin polarisation is 88%, in favour of the majority spin. It isn't a half-metal: the minority spin has a gap of 2.37 eV, but the Fermi level lies 0.09 eV below it. But PBE puts europium's filled 4f states too high, which often closes a gap, and makes what is said of the two spins unreliable. The electrons here nearly fill whole bands, so the real crystal may well be a semiconductor."], "on_the_method": {"caveats": ["A moment of about 6 μB marks Eu as trivalent, or nearly so. The real trivalent ion has no moment in its ground state, since its orbital moment, which is left out here, cancels its spin. PBE+D3 also puts its one empty majority-spin 4f level at or just above the Fermi level, which closes any real gap or makes it far too narrow.", "The density of states at the Fermi level, averaged over about 0.1 eV, is 0.90 per eV per atom. Its spin polarisation is 88%, in favour of the majority spin. It isn't a half-metal: the minority spin has a gap of 2.37 eV, but the Fermi level lies 0.09 eV below it. But PBE puts europium's filled 4f states too high, which often closes a gap, and makes what is said of the two spins unreliable."]}}, "run_times": {"this_calculation": ["PBE+D3 single point, 4 runs (14 atoms, spin-polarised): from 46 s (24 k-points) to 95 s (96 k-points, light settings) on 4 vCPUs (Intel Xeon), summing to 4.7 min.", "PBE+D3 single point, 14 runs (spin-polarised): from 15 s (14 atoms, 112 k-points, light settings) to 2.8 min (14 atoms, 288 k-points) on 16 vCPUs, summing to 14 min.", "PBE+D3 single point (56 atoms, 72 k-points, spin-polarised): 86 min on 32 vCPUs (AMD EPYC).", "PBE+D3 relaxation (14 atoms, 96 k-points, spin-polarised, 8 steps): 1.8 min on 16 vCPUs (AMD EPYC).", "PBE+D3 relaxation (56 atoms, 32 k-points, spin-polarised, 9 steps): 2.0 h on 32 vCPUs (AMD EPYC).", "PBE+D3 relaxation, with its SCF unconverged (56 atoms, 32 k-points, spin-polarised): 15 min on 16 vCPUs (AMD EPYC).", "PBE+D3 single point, with its SCF unconverged (56 atoms, 72 k-points, spin-polarised): 69 min on 16 vCPUs (AMD EPYC).", "PBE+D3 single point with band energies, 3 runs (14 atoms, 288 k-points, spin-polarised): from 57 s (bands at 20 k-points) to 2.0 min (bands at 216 k-points) on 16 vCPUs (AMD EPYC), summing to 4.3 min.", "s-dftd3, D3 dispersion energies at several volumes (14 atoms): 1 s on 4 vCPUs (AMD EPYC).", "Together these used 138 vCPU-hours."]}}